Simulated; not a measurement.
{"material": "amorphous SiO₂/largely crystalline HfO₂ with an oxide layer of 50% Bi and 50% La", "family": "dipole layers between amorphous silica and largely crystalline hafnia", "design": {"dopant": "La", "codopant": "Bi", "share": 50}, "added_cations_1e14_per_cm2": {"Bi": 3.63, "La": 3.63}, "method": "Learned potentials made this structure. NEP89 quenched the two films, and PET-MAD relaxed them, and then, with every mass set to 25 u, melted the middle of the stack at 5000 K, held it at 3200 K for 4.5 ps, cooled it to 1400 K in 9 ps and then to 100 K, and relaxed it. r²SCAN at 500 eV (PAW, Γ point, dipole correction) then relaxed it for up to 12 steps, towards 0.12 eV/Å. Atoms tagged 0 stayed where the potentials put them, and those tagged 2 moved as one body. The undoped stacks' and crystalline oxides' values were calculated beforehand in the DFT code, with the same PAW files. A threshold shift is the vacuum step of a blank, which is the same stack with a layer of HfO₂, less this stack's.", "check_against_measurements": "This method missed its check: for six elements, differences between mean shifts were 0.32 V off, where 0.25 was allowed and predicting no change gives 0.44. That supports a large change's direction, and not its size. The other quantities are unchecked. No measured shift was compared for Bi.", "limits": "There is no silicon channel, gate metal or fixed charge, and the layer was put at the interface by hand. The potentials have no explicit long-range electrostatics. PET-MAD's energies favour large dipoles more than r²SCAN's do, so it probably exaggerates differences between layers. The slab's free faces can set its gap. The melt's height is fixed by an assumed volume for each oxide, which the added thickness mostly repeats.", "note": "This is one small glass. Its step scatters from glass to glass by 0.6 to 1.2 V, depending on the layer, so only the mean of many is a prediction. A state's shares are as the DFT code divides it among the atoms, and another division would give other shares.", "zero_of_the_shifts": "The blank only adds HfO₂ to HfO₂, which should shift nothing, yet its vacuum step lies 0.26 ± 0.05 V from that of the stack with no layer, for an unknown cause. So the zero of these shifts is unsure by about that much, and those from the blank were mostly more negative than the measured ones.", "threshold_shift_of_all_cells_V": {"mean": -0.727, "standard_error": 0.077, "cells": 128, "mean_from_the_stack_with_no_layer": -0.463}, "r2SCAN": {"vacuum_step_hafnia_less_silica_eV": 0.129, "slab_gap_eV": 3.255, "highest_filled_state_shares": {"O": 0.75, "Si": 0.0, "Hf": 0.02, "Bi": 0.21, "La": 0.01}, "lowest_empty_state_shares": {"O": 0.62, "Si": 0.25, "Hf": 0.0, "Bi": 0.1, "La": 0.02}, "threshold_shift_V": -1.105, "largest_force_left_eV_per_angstrom": 0.109, "dopants": {"Bi": {"effective_coordination_number": 3.04, "oxygen_bond_angstrom": 2.122, "share_of_its_oxygens_on_Si": 0.09, "share_of_its_oxygens_on_Hf": 0.45}, "La": {"effective_coordination_number": 5.46, "oxygen_bond_angstrom": 2.457, "share_of_its_oxygens_on_Si": 0.15, "share_of_its_oxygens_on_Hf": 0.7}}, "Si_O_Si_bridges": 46, "oxygens_on_one_Si": 4, "O_O_bonds": 0}, "structure_from_the_learned_potentials": {"cell_angstrom": [10.5, 10.5, 30.0], "elements": "O O O O O O Si O Si Si Si O O O O O Si Si Si O O O O O O Si Si Si O O O Si O O O O Si O O O O Si O O O O Si Si O O Si Si O O Si O O O O O Si Si Si Si O O O Si O O O Si O O Hf O O Hf O Hf O O O Hf O Hf O O O O Hf O Hf Hf Hf Hf O O O O O O Hf O O O Hf O Hf O O O O Hf O O Hf Hf O O O Hf O O Hf O Hf O O O Hf Hf O O O Hf Hf O O O O Hf O O O Bi O Bi O O La Bi La Bi O O O O O La O O O La", "tags": "10111001101101000101001001100010000101111001000010001111001111100101010121112212222122111221211121121122211112112222121221122112211122122111222111111111111111111111", "positions_angstrom": [[7.822, 2.652, 9.97], [5.072, 6.774, 6.637], [5.45, 6.14, 10.174], [8.379, 4.4, 12.021], [1.45, 8.207, 12.064], [7.881, 7.636, 6.3], [1.552, 8.604, 6.642], [6.143, 8.039, 13.917], [3.997, 5.424, 10.02], [4.148, 9.952, 6.475], [8.476, 0.204, 11.868], [2.874, 6.103, 11.1], [2.979, 3.093, 6.544], [3.871, 1.992, 12.534], [3.766, 5.393, 8.367], [9.77, 1.144, 8.732], [4.413, 2.364, 6.776], [6.054, 9.054, 12.637], [8.202, 1.289, 9.135], [4.129, 3.929, 10.652], [1.189, 4.68, 8.126], [5.832, 3.13, 6.468], [2.05, 0.152, 12.347], [2.469, 7.542, 7.507], [9.342, 5.638, 5.579], [1.375, 6.774, 11.32], [3.616, 0.474, 12.022], [9.357, 4.074, 6.025], [6.7, 7.83, 8.491], [0.802, 9.751, 7.506], [0.959, 6.889, 9.788], [0.252, 5.694, 8.987], [4.373, 0.968, 5.927], [9.897, 6.681, 7.986], [2.63, 5.498, 6.044], [8.067, 6.657, 10.63], [3.447, 0.871, 8.929], [8.555, 1.779, 12.282], [0.769, 9.875, 10.099], [6.188, 3.015, 12.042], [10.492, 6.108, 12.04], [7.42, 2.819, 6.748], [1.883, 1.278, 8.746], [4.28, 4.427, 13.305], [0.444, 3.66, 5.937], [4.423, 2.023, 8.364], [1.805, 4.212, 6.669], [0.62, 0.262, 8.745], [7.32, 10.054, 12.769], [3.784, 10.035, 8.067], [9.432, 7.019, 6.446], [6.34, 7.835, 6.914], [4.657, 9.905, 12.665], [9.838, 4.801, 9.946], [6.626, 7.261, 10.056], [7.656, 6.356, 15.48], [8.34, 2.939, 5.339], [7.462, 1.465, 7.681], [10.426, 8.315, 17.183], [3.834, 0.488, 10.435], [4.611, 3.404, 12.127], [9.146, 5.556, 11.2], [6.966, 7.845, 15.399], [3.541, 6.37, 7.092], [8.438, 3.956, 7.423], [8.022, 0.104, 10.272], [2.795, 9.296, 5.77], [7.719, 2.983, 11.562], [5.598, 9.187, 6.35], [6.18, 8.359, 11.172], [0.24, 7.899, 5.903], [0.906, 9.707, 11.69], [7.775, 3.09, 22.642], [5.48, 1.701, 17.089], [2.337, 6.639, 20.511], [8.929, 6.512, 18.975], [7.774, 10.091, 22.643], [3.936, 1.336, 23.14], [3.622, 8.402, 20.854], [1.271, 6.585, 24.235], [7.819, 1.338, 24.6], [10.303, 6.587, 22.841], [10.302, 3.087, 22.843], [7.567, 3.051, 20.555], [2.566, 4.836, 24.611], [1.271, 3.085, 24.235], [0.758, 10.08, 19.094], [1.149, 1.346, 20.807], [3.653, 3.278, 19.025], [7.818, 4.837, 24.598], [6.526, 3.084, 24.229], [1.96, 5.99, 15.32], [9.188, 4.836, 23.127], [2.268, 3.036, 20.569], [4.989, 4.807, 19.646], [7.361, 9.961, 20.463], [0.125, 1.336, 24.656], [0.981, 6.444, 18.872], [10.171, 4.686, 16.987], [5.379, 1.335, 24.661], [8.84, 3.132, 18.994], [5.911, 10.043, 18.742], [1.272, 10.084, 24.236], [0.124, 4.837, 24.657], [2.525, 6.589, 22.654], [8.964, 4.813, 20.977], [10.184, 4.798, 19.318], [8.859, 8.327, 20.922], [4.922, 1.44, 19.068], [10.301, 10.085, 22.844], [3.721, 1.354, 20.975], [6.196, 3.298, 18.968], [5.049, 10.085, 22.848], [6.525, 6.584, 24.229], [2.566, 1.339, 24.612], [5.378, 8.334, 24.66], [5.105, 8.031, 18.502], [9.189, 1.336, 23.128], [3.655, 0.061, 15.481], [2.524, 3.09, 22.652], [7.776, 6.589, 22.642], [7.573, 6.56, 20.488], [5.934, 8.038, 16.64], [2.566, 8.338, 24.609], [3.938, 8.335, 23.138], [6.351, 8.179, 20.342], [10.222, 8.251, 19.203], [5.378, 4.835, 24.66], [7.818, 8.337, 24.597], [8.926, 1.369, 20.963], [2.325, 10.094, 20.506], [10.189, 1.349, 19.314], [0.124, 8.334, 24.657], [5.05, 3.085, 22.848], [0.905, 3.081, 18.94], [6.526, 10.084, 24.23], [9.189, 8.335, 23.127], [1.122, 8.27, 20.697], [6.412, 1.306, 20.529], [6.262, 6.171, 18.734], [5.05, 6.584, 22.846], [3.936, 4.835, 23.139], [2.524, 10.092, 22.653], [3.646, 4.834, 21.116], [8.124, 8.963, 15.498], [4.156, 2.046, 15.396], [3.207, 0.36, 18.733], [3.962, 6.093, 14.623], [2.336, 2.706, 16.232], [8.008, 2.647, 15.895], [10.094, 6.851, 15.762], [10.153, 2.779, 15.861], [2.377, 4.725, 17.303], [2.246, 9.997, 16.958], [9.935, 1.227, 17.215], [3.361, 8.401, 17.643], [8.66, 10.109, 18.941], [4.636, 4.896, 16.225], [1.186, 4.82, 20.747], [7.621, 0.305, 16.878], [9.904, 10.007, 12.25], [6.452, 4.852, 21.003], [3.725, 6.286, 18.995], [6.966, 4.406, 16.875]]}, "structure_after_r2SCAN": {"cell_angstrom": [10.5, 10.5, 30.0], "elements": "O O O O O O Si O Si Si Si O O O O O Si Si Si O O O O O O Si Si Si O O O Si O O O O Si O O O O Si O O O O Si Si O O Si Si O O Si O O O O O Si Si Si Si O O O Si O O O Si O O Hf O O Hf O Hf O O O Hf O Hf O O O O Hf O Hf Hf Hf Hf O O O O O O Hf O O O Hf O Hf O O O O Hf O O Hf Hf O O O Hf O O Hf O Hf O O O Hf Hf O O O Hf Hf O O O O Hf O O O Bi O Bi O O La Bi La Bi O O O O O La O O O La", "tags": "10111001101101000101001001100010000101111001000010001111001111100101010121112212222122111221211121121122211112112222121221122112211122122111222111111111111111111111", "positions_angstrom": [[7.836, 2.666, 9.942], [5.072, 6.774, 6.637], [5.431, 6.177, 10.186], [8.36, 4.406, 12.003], [1.426, 8.21, 12.04], [7.881, 7.636, 6.3], [1.552, 8.604, 6.642], [6.187, 8.04, 13.756], [3.998, 5.428, 10.02], [4.148, 9.952, 6.475], [8.452, 0.222, 11.846], [2.861, 6.083, 11.09], [2.979, 3.093, 6.544], [3.84, 2.011, 12.451], [3.766, 5.393, 8.367], [9.77, 1.144, 8.732], [4.413, 2.364, 6.776], [6.026, 9.103, 12.547], [8.202, 1.289, 9.135], [4.152, 3.908, 10.559], [1.189, 4.68, 8.126], [5.832, 3.13, 6.468], [1.986, 0.18, 12.311], [2.469, 7.542, 7.507], [9.342, 5.638, 5.579], [1.37, 6.764, 11.326], [3.565, 0.473, 12.016], [9.357, 4.074, 6.025], [6.7, 7.83, 8.491], [0.802, 9.751, 7.506], [0.959, 6.882, 9.787], [0.252, 5.694, 8.987], [4.373, 0.968, 5.927], [9.897, 6.681, 7.986], [2.63, 5.498, 6.044], [8.056, 6.656, 10.614], [3.447, 0.871, 8.929], [8.606, 1.796, 12.229], [0.746, 9.855, 10.078], [6.187, 2.961, 11.981], [10.475, 6.104, 12.028], [7.42, 2.819, 6.748], [1.883, 1.278, 8.746], [4.322, 4.488, 13.155], [0.444, 3.66, 5.937], [4.423, 2.023, 8.364], [1.805, 4.212, 6.669], [0.62, 0.262, 8.745], [7.221, 10.184, 12.716], [3.784, 10.035, 8.067], [9.432, 7.019, 6.446], [6.34, 7.835, 6.914], [4.59, 9.851, 12.569], [9.828, 4.804, 9.932], [6.624, 7.274, 10.051], [7.712, 6.319, 15.2], [8.34, 2.939, 5.339], [7.462, 1.465, 7.681], [10.542, 8.381, 16.818], [3.799, 0.473, 10.423], [4.622, 3.402, 12.045], [9.131, 5.558, 11.187], [7.145, 7.845, 15.147], [3.541, 6.37, 7.092], [8.438, 3.956, 7.423], [8.011, 0.104, 10.248], [2.795, 9.296, 5.77], [7.725, 2.98, 11.538], [5.598, 9.187, 6.35], [6.214, 8.442, 11.077], [0.24, 7.899, 5.903], [0.867, 9.703, 11.671], [7.863, 3.124, 22.238], [5.628, 1.622, 16.767], [2.394, 6.65, 20.108], [9.002, 6.542, 18.56], [7.862, 10.125, 22.239], [4.024, 1.37, 22.735], [3.73, 8.456, 20.339], [1.359, 6.619, 23.83], [7.906, 1.372, 24.195], [10.391, 6.621, 22.436], [10.39, 3.121, 22.438], [7.636, 3.09, 20.164], [2.654, 4.87, 24.206], [1.359, 3.119, 23.831], [0.848, 10.116, 18.7], [1.224, 1.384, 20.399], [3.716, 3.288, 18.639], [7.906, 4.871, 24.193], [6.614, 3.118, 23.825], [2.04, 6.031, 14.978], [9.276, 4.87, 22.723], [2.339, 3.069, 20.179], [5.056, 4.851, 19.23], [7.45, 10.002, 20.102], [0.213, 1.37, 24.251], [1.05, 6.45, 18.458], [10.191, 4.653, 16.552], [5.467, 1.369, 24.256], [8.87, 3.2, 18.559], [5.992, 10.075, 18.484], [1.36, 10.118, 23.831], [0.212, 4.871, 24.252], [2.613, 6.623, 22.249], [9.038, 4.848, 20.575], [10.243, 4.835, 18.93], [8.953, 8.362, 20.523], [5.016, 1.448, 18.74], [10.389, 10.119, 22.44], [3.791, 1.381, 20.575], [6.25, 3.316, 18.598], [5.137, 10.119, 22.443], [6.613, 6.618, 23.824], [2.654, 1.373, 24.208], [5.466, 8.368, 24.256], [5.176, 8.084, 18.236], [9.276, 1.37, 22.723], [3.715, 0.176, 15.034], [2.611, 3.124, 22.248], [7.864, 6.623, 22.238], [7.646, 6.594, 20.097], [6.297, 8.284, 16.458], [2.654, 8.372, 24.205], [4.026, 8.369, 22.734], [6.442, 8.214, 20.051], [10.297, 8.299, 18.818], [5.466, 4.869, 24.256], [7.906, 8.371, 24.193], [9.01, 1.413, 20.542], [2.398, 10.13, 20.107], [10.276, 1.378, 18.901], [0.212, 8.368, 24.253], [5.137, 3.119, 22.443], [0.963, 3.122, 18.551], [6.613, 10.118, 23.825], [9.277, 8.369, 22.723], [1.208, 8.295, 20.296], [6.493, 1.356, 20.198], [6.326, 6.26, 18.39], [5.138, 6.618, 22.442], [4.024, 4.869, 22.735], [2.611, 10.126, 22.249], [3.72, 4.862, 20.705], [8.384, 8.87, 15.052], [4.302, 2.132, 15.137], [3.319, 0.321, 18.333], [4.079, 6.182, 14.483], [2.43, 2.711, 15.893], [8.101, 2.594, 15.494], [10.204, 6.869, 15.432], [10.23, 2.744, 15.435], [2.425, 4.7, 16.97], [2.384, 9.989, 16.545], [10.039, 1.235, 16.819], [3.601, 8.392, 17.036], [8.749, 10.12, 18.551], [4.733, 4.938, 16.048], [1.248, 4.852, 20.355], [7.69, 0.19, 16.51], [9.856, 9.979, 12.218], [6.513, 4.887, 20.598], [3.778, 6.342, 18.62], [7.197, 4.34, 16.584]]}, "run_times": ["melt and quench of 2 cells with the learned potential PET-MAD, 64 runs (164 atoms): 2,328 to 7,603 s each on 4 vCPUs (AMD EPYC, Intel Xeon).", "r²SCAN relaxation, 128 runs (164 atoms): 131 to 1,027 s each on 16 vCPUs (AMD EPYC, Intel Xeon).", "HSE06 single point, 4 runs (164 atoms): 417 to 1,067 s each on 16 vCPUs (AMD EPYC, Intel Xeon)."]}